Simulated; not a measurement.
{"material": "Ga on c-BN(110)", "family": "contacts to nitride semiconductors", "design": {"semiconductor": "c-BN", "face": "(110)", "contact": "Ga"}, "name": "Ga on c-BN(110)", "semiconductor": "c-BN", "semiconductor_face": "(110)", "contact": "Ga", "contact_structure": "α-gallium", "contact_space_group": "Cmce", "spin": "none, so any magnetic order is left out", "terminating_element": null, "segregated_element": null, "method": "Periodic cells of alternating semiconductor and contact, each with two interfaces and its own orientation of the contact, which takes the strain. The learned potential PET-MAD chose each cell's endings and arrangement. Our DFT code then relaxed all but the semiconductor's middle in r²SCAN (PAW, 480 eV). A barrier joins r²SCAN's Fermi level to the bulk's HSE06 band edges through the electrostatic potential in that middle, with spin–orbit coupling in the valence edge. It and the interface energy are means of the cell's two interfaces. The interface energy is against the bulk semiconductor and the strained contact, whose strain energy is the learned potential's, at the chemical potentials given, which are in the middle of any range that is left free, and against the pure element for any added atoms. That with no reservoir has each cell at the potentials that favour it least, of those that the two crystals allow. A relaxation has settled once its forces are under 0.12 eV/Å and the next step promises under 0.03 eV, or once they are under 0.35 eV/Å and two steps have gained under 0.03 eV.", "check_against_measurements": {"summary": "This method failed its comparison with measurements on such contacts. Against published electron barriers of 13 contacts on GaN and AlN, it was 1.16 eV off (root mean square), though studies of n-type and p-type layers differ by more than that among themselves. Within one study, the difference between two contacts was 1.00 eV off, which is worse than the 0.42 eV of predicting none. AlGaN₂, BN, most compounds and interface energies are unchecked. That comparison came before the search was made to favour stoichiometric faces, and a rerun of most of its cases was still worse than predicting none. The calculated gaps of GaN and AlN are 3.15 and 5.61 eV, against a measured 3.43 (Liu et al., MRS Proceedings) and 6.02 (Physical Review B 82, 075208, 2010). So these values are this method's, and aren't known to be a real contact's.", "properties": {}}, "notes": ["every interface is clean and at 0 K; the search lets the outer 3 to 4 Å of each crystal mix, which for a reactive metal can take up most or all of the contact, as that may be only 11 Å thick", "the search is short and can miss the lowest arrangement, and the barriers have no image lowering or band bending", "the k-mesh is shifted to leave out the zone's centre, so states at a band's very edge aren't sampled; a negative barrier means that the Fermi level lies in the band, and its size is rough", "VASP supplied the band edges' small steps from the k-mesh to the true extrema, and the spin–orbit shift", "in choosing the cells, any more or less N than a stoichiometric face has was priced at whichever end of the semiconductor's range of chemical potentials favours it least"], "caution": "Some of these results are doubtful; see the notes after them.", "electron_barrier_eV": 2.27, "hole_barrier_eV": 3.51, "hse06_band_gap_eV": 5.78, "interface_energy_J_per_m2": 3.41, "interface_energy_with_no_reservoir_J_per_m2": 3.41, "values_are": "means over the cells", "cells_without_a_result": 0, "barrier_standard_error_eV": 0.2, "barrier_standard_error_is": "from these cells' scatter", "chemical_potentials_against_the_elements_eV": {"B": -1.32, "N": -1.32, "Ga": 0.0}, "cells": [{"contact_face": "(201)", "contact_strains_percent": [1.3, -4.9], "area_angstrom2": 36.9, "formula": "B64Ga25N64", "electron_barrier_eV": 2.64, "hole_barrier_eV": 3.14, "interface_energy_J_per_m2": 3.35, "k_mesh": [4, 4, 1], "largest_force_eV_per_angstrom": 0.247, "relaxation_settled": true, "thickest_mixed_layer_angstrom": 0.0, "contact_atoms": 25, "contact_atoms_over_3.6_angstrom_from_the_semiconductors": 16, "structure_from_the_learned_potential": {"lattice_angstrom": [[5.11, 3.613, 0.0], [-5.11, 3.613, 0.0], [-0.024, 0.877, 34.22]], "species": ["Ga", "Ga", "Ga", "Ga", "Ga", "Ga", "Ga", "N", "N", "N", "N", "B", "B", "B", "B", "N", "B", "N", "B", "N", "B", "N", "B", "N", "N", "N", "B", "N", "B", "B", "B", "B", "N", "B", "B", "N", "N", "N", "B", "B", "B", "N", "N", "N", "B", "B", "N", "N", "N", "N", "N", "B", "B", "B", "B", "N", "N", "N", "N", "B", "B", "B", "B", "N", "N", "N", "N", "B", "B", "B", "B", "N", "N", "N", "N", "B", "B", "B", "B", "N", "N", "N", "N", "B", "B", "B", "B", "N", "N", "N", "N", "B", "B", "B", "B", "B", "B", "N", "B", "N", "N", "B", "N", "B", "N", "N", "B", "N", "B", "N", "B", "B", "B", "N", "N", "B", "B", "N", "N", "B", "B", "N", "B", "N", "N", "N", "B", "B", "B", "N", "N", "N", "B", "B", "N", "Ga", "Ga", "Ga", "Ga", "Ga", "Ga", "Ga", "Ga", "Ga", "Ga", "Ga", "Ga", "Ga", "Ga", "Ga", "Ga", "Ga", "Ga"], "cartesian_positions_angstrom": [[2.23, 4.429, -14.399], [-3.48, 3.089, -13.631], [0.51, 3.044, -12.94], [-0.744, 0.84, -12.833], [-1.366, 4.556, -12.533], [2.678, 3.072, -11.6], [-3.73, 4.181, -11.336], [2.584, 2.655, -9.589], [-2.573, 2.626, -9.58], [-0.01, 2.662, -9.559], [0.024, 6.221, -9.565], [1.252, 1.85, -9.538], [-1.268, 2.0, -9.347], [-1.248, 5.568, -9.333], [1.286, 5.56, -9.311], [-1.271, 0.873, -8.332], [0.004, 3.578, -8.327], [-1.283, 4.472, -8.324], [2.565, 3.602, -8.318], [1.284, 4.462, -8.32], [-2.572, 3.6, -8.298], [1.278, 0.873, -8.314], [0.012, -0.008, -8.304], [2.558, 2.695, -7.03], [-2.558, 2.698, -7.005], [-0.003, 2.696, -7.016], [1.276, 1.795, -7.015], [-0.008, 6.319, -7.008], [-1.277, 1.802, -6.988], [-1.278, 5.411, -6.986], [1.271, 5.415, -6.982], [2.548, 3.604, -5.736], [-1.285, 0.891, -5.747], [-0.001, 3.602, -5.733], [-2.561, 3.615, -5.723], [-1.279, 4.505, -5.747], [1.272, 0.898, -5.754], [1.273, 4.509, -5.746], [-0.002, 0.001, -5.72], [-1.278, 5.415, -4.46], [1.278, 1.802, -4.467], [-0.002, 6.315, -4.466], [2.555, 2.703, -4.469], [-2.552, 2.705, -4.466], [-1.273, 1.806, -4.462], [1.279, 5.419, -4.457], [0.002, 2.706, -4.466], [1.278, 4.517, -3.194], [-1.278, 4.517, -3.194], [-1.278, 0.903, -3.194], [1.278, 0.903, -3.194], [-2.555, 3.613, -3.194], [0.0, 0.0, -3.194], [0.0, 3.613, -3.194], [2.555, 3.613, -3.194], [-2.555, 2.71, -1.916], [0.0, 6.323, -1.916], [0.0, 2.71, -1.916], [2.555, 2.71, -1.916], [-1.278, 5.42, -1.916], [1.278, 1.807, -1.916], [1.278, 5.42, -1.916], [-1.278, 1.807, -1.916], [-1.278, 4.517, -0.639], [1.278, 0.903, -0.639], [1.278, 4.517, -0.639], [-1.278, 0.903, -0.639], [-5.11, 3.613, -0.639], [2.555, 3.613, -0.639], [-2.555, 3.613, -0.639], [0.0, 3.613, -0.639], [0.0, 6.323, 0.639], [2.555, 2.71, 0.639], [-2.555, 2.71, 0.639], [0.0, 2.71, 0.639], [1.278, 1.807, 0.639], [-1.278, 1.807, 0.639], [-1.278, 5.42, 0.639], [1.278, 5.42, 0.639], [1.278, 0.903, 1.916], [-1.278, 0.903, 1.916], [-1.278, 4.517, 1.916], [1.278, 4.517, 1.916], [2.555, 3.613, 1.916], [0.0, 3.613, 1.916], [-5.11, 3.613, 1.916], [-2.555, 3.613, 1.916], [2.555, 2.71, 3.194], [0.0, 2.71, 3.194], [0.0, 6.323, 3.194], [-2.555, 2.71, 3.194], [-1.278, 1.807, 3.194], [1.278, 5.42, 3.194], [1.278, 1.807, 3.194], [-1.278, 5.42, 3.194], [2.556, 3.619, 4.455], [0.002, 0.002, 4.457], [-1.275, 0.903, 4.463], [-2.553, 3.618, 4.46], [1.277, 0.905, 4.469], [1.275, 4.517, 4.468], [0.0, 3.613, 4.464], [-1.275, 4.517, 4.475], [-1.28, 1.807, 5.723], [-2.552, 2.708, 5.735], [2.551, 2.696, 5.734], [1.289, 5.415, 5.733], [0.008, 6.311, 5.742], [1.269, 1.805, 5.732], [-0.006, 2.704, 5.745], [-1.274, 5.418, 5.744], [2.554, 3.603, 6.97], [0.001, -0.005, 6.975], [-1.279, 0.891, 7.003], [1.28, 4.504, 7.016], [-2.549, 3.609, 6.999], [0.0, 3.604, 7.012], [1.274, 0.894, 7.013], [-1.272, 4.506, 7.038], [-1.285, 1.826, 8.271], [1.291, 5.419, 8.285], [-2.558, 2.705, 8.286], [1.26, 1.799, 8.291], [-0.006, 2.697, 8.309], [2.552, 2.661, 8.324], [-0.003, 6.278, 8.328], [-1.279, 5.378, 8.353], [-0.015, 0.164, 9.305], [2.569, 3.764, 9.295], [3.828, 4.441, 9.521], [1.323, 4.487, 9.544], [1.24, 0.859, 9.555], [-2.58, 3.628, 9.556], [0.032, 3.643, 9.589], [-1.285, 4.459, 9.653], [-2.813, 2.093, 11.099], [0.618, 2.185, 11.203], [-1.536, 5.145, 11.607], [2.629, 3.712, 12.524], [-3.794, 3.981, 12.868], [0.52, 5.155, 13.112], [-0.784, 1.438, 13.896], [-1.505, 3.779, 14.147], [2.259, 3.746, 15.057], [1.487, 1.418, 15.274], [0.145, 5.199, 15.728], [4.556, 3.805, 16.537], [-1.71, 3.806, 16.916], [2.402, 5.182, 17.197], [1.224, 1.543, 17.919], [0.531, 3.813, 18.531], [4.384, 3.86, 19.22], [-1.602, 5.138, 19.137]]}, "structure_relaxed_in_r2scan": {"lattice_angstrom": [[5.11, 3.613, 0.0], [-5.11, 3.613, 0.0], [-0.213, 0.561, 34.41]], "species": ["Ga", "Ga", "Ga", "Ga", "Ga", "Ga", "Ga", "N", "N", "N", "N", "B", "B", "B", "B", "N", "B", "N", "B", "N", "B", "N", "B", "N", "N", "N", "B", "N", "B", "B", "B", "B", "N", "B", "B", "N", "N", "N", "B", "B", "B", "N", "N", "N", "B", "B", "N", "N", "N", "N", "N", "B", "B", "B", "B", "N", "N", "N", "N", "B", "B", "B", "B", "N", "N", "N", "N", "B", "B", "B", "B", "N", "N", "N", "N", "B", "B", "B", "B", "N", "N", "N", "N", "B", "B", "B", "B", "N", "N", "N", "N", "B", "B", "B", "B", "B", "B", "N", "B", "N", "N", "B", "N", "B", "N", "N", "B", "N", "B", "N", "B", "B", "B", "N", "N", "B", "B", "N", "N", "B", "B", "N", "B", "N", "N", "N", "B", "B", "B", "N", "N", "N", "B", "B", "N", "Ga", "Ga", "Ga", "Ga", "Ga", "Ga", "Ga", "Ga", "Ga", "Ga", "Ga", "Ga", "Ga", "Ga", "Ga", "Ga", "Ga", "Ga"], "cartesian_positions_angstrom": [[2.286, 4.618, -14.516], [-3.535, 3.264, -13.683], [0.575, 3.241, -12.827], [-0.776, 1.073, -12.87], [-1.412, 4.603, -12.546], [2.723, 3.164, -11.645], [-3.747, 4.283, -11.364], [2.582, 2.689, -9.585], [-2.574, 2.66, -9.56], [-0.027, 2.685, -9.558], [0.012, 6.258, -9.552], [1.243, 1.848, -9.588], [-1.276, 2.009, -9.371], [-1.257, 5.587, -9.358], [1.279, 5.583, -9.332], [-1.281, 0.898, -8.325], [-0.002, 3.604, -8.352], [-1.284, 4.507, -8.32], [2.56, 3.622, -8.336], [1.282, 4.486, -8.319], [-2.573, 3.637, -8.326], [1.277, 0.9, -8.306], [0.008, 0.029, -8.328], [2.55, 2.714, -7.029], [-2.555, 2.712, -7.013], [0.004, 2.715, -7.015], [1.274, 1.809, -7.036], [-0.003, 6.323, -7.016], [-1.27, 1.822, -7.005], [-1.286, 5.43, -7.004], [1.278, 5.43, -7.004], [2.556, 3.612, -5.751], [-1.278, 0.903, -5.748], [-0.002, 3.61, -5.751], [-2.558, 3.615, -5.744], [-1.279, 4.517, -5.746], [1.276, 0.907, -5.749], [1.277, 4.517, -5.75], [0.0, 0.001, -5.747], [-1.279, 5.421, -4.47], [1.277, 1.809, -4.471], [-0.002, 6.323, -4.469], [2.556, 2.712, -4.47], [-2.553, 2.711, -4.466], [-1.279, 1.808, -4.469], [1.279, 5.423, -4.467], [-0.003, 2.711, -4.469], [1.278, 4.517, -3.194], [-1.278, 4.517, -3.194], [-1.278, 0.903, -3.194], [1.278, 0.903, -3.194], [-2.555, 3.613, -3.194], [0.0, 0.0, -3.194], [0.0, 3.613, -3.194], [2.555, 3.613, -3.194], [-2.555, 2.71, -1.916], [0.0, 6.323, -1.916], [0.0, 2.71, -1.916], [2.555, 2.71, -1.916], [-1.278, 5.42, -1.916], [1.278, 1.807, -1.916], [1.278, 5.42, -1.916], [-1.278, 1.807, -1.916], [-1.278, 4.517, -0.639], [1.278, 0.903, -0.639], [1.278, 4.517, -0.639], [-1.278, 0.903, -0.639], [-5.11, 3.613, -0.639], [2.555, 3.613, -0.639], [-2.555, 3.613, -0.639], [0.0, 3.613, -0.639], [0.0, 6.323, 0.639], [2.555, 2.71, 0.639], [-2.555, 2.71, 0.639], [0.0, 2.71, 0.639], [1.278, 1.807, 0.639], [-1.278, 1.807, 0.639], [-1.278, 5.42, 0.639], [1.278, 5.42, 0.639], [1.278, 0.903, 1.916], [-1.278, 0.903, 1.916], [-1.278, 4.517, 1.916], [1.278, 4.517, 1.916], [2.555, 3.613, 1.916], [0.0, 3.613, 1.916], [-5.11, 3.613, 1.916], [-2.555, 3.613, 1.916], [2.555, 2.71, 3.194], [0.0, 2.71, 3.194], [0.0, 6.323, 3.194], [-2.555, 2.71, 3.194], [-1.278, 1.807, 3.194], [1.278, 5.42, 3.194], [1.278, 1.807, 3.194], [-1.278, 5.42, 3.194], [2.557, 3.612, 4.467], [0.004, 0.002, 4.466], [-1.277, 0.902, 4.466], [-2.553, 3.615, 4.467], [1.281, 0.904, 4.466], [1.28, 4.515, 4.466], [0.001, 3.614, 4.471], [-1.277, 4.516, 4.471], [-1.271, 1.812, 5.738], [-2.549, 2.714, 5.741], [2.563, 2.706, 5.748], [1.288, 5.416, 5.743], [0.005, 6.317, 5.745], [1.281, 1.805, 5.745], [0.008, 2.712, 5.747], [-1.272, 5.413, 5.753], [2.562, 3.618, 7.002], [0.006, 0.008, 6.995], [-1.271, 0.908, 7.006], [1.289, 4.518, 7.012], [-2.544, 3.616, 7.029], [0.01, 3.617, 7.035], [1.284, 0.904, 7.018], [-1.267, 4.517, 7.036], [-1.268, 1.844, 8.305], [1.3, 5.423, 8.315], [-2.548, 2.712, 8.294], [1.272, 1.809, 8.318], [0.011, 2.716, 8.313], [2.561, 2.677, 8.327], [0.007, 6.294, 8.319], [-1.272, 5.394, 8.363], [-0.005, 0.163, 9.322], [2.575, 3.771, 9.348], [3.847, 4.458, 9.526], [1.333, 4.506, 9.548], [1.246, 0.86, 9.571], [-2.562, 3.618, 9.595], [0.059, 3.656, 9.623], [-1.27, 4.482, 9.632], [-2.724, 2.189, 11.192], [0.564, 2.192, 11.211], [-1.53, 5.227, 11.544], [2.491, 3.672, 12.521], [-3.744, 3.987, 12.971], [0.416, 5.143, 13.011], [-0.856, 1.588, 13.571], [-1.627, 3.792, 14.448], [2.358, 3.773, 15.115], [1.126, 1.607, 15.225], [0.133, 5.369, 15.556], [4.387, 3.813, 16.675], [-1.708, 3.847, 17.12], [2.11, 5.245, 17.243], [1.157, 1.655, 17.793], [0.248, 3.7, 18.884], [4.388, 3.875, 19.28], [-1.918, 5.217, 19.3]]}}, {"contact_face": "(110)", "contact_strains_percent": [-2.2, -5.3], "area_angstrom2": 55.4, "formula": "B90Ga37N90", "electron_barrier_eV": 2.59, "hole_barrier_eV": 3.19, "interface_energy_J_per_m2": 3.35, "k_mesh": [6, 2, 1], "largest_force_eV_per_angstrom": 0.276, "relaxation_settled": true, "thickest_mixed_layer_angstrom": 0.0, "contact_atoms": 37, "contact_atoms_over_3.6_angstrom_from_the_semiconductors": 23, "structure_from_the_learned_potential": {"lattice_angstrom": [[2.555, 3.613, 0.0], [-10.22, 7.227, 0.0], [-1.581, 0.943, 32.824]], "species": ["Ga", "Ga", "Ga", "Ga", "Ga", "Ga", "Ga", "Ga", "Ga", "N", "N", "N", "N", "N", "B", "N", "B", "B", "B", "B", "B", "N", "N", "N", "B", "B", "N", "B", "N", "B", "B", "N", "B", "N", "N", "N", "B", "N", "B", "N", "B", "N", "B", "B", "B", "N", "N", "B", "N", "B", "N", "B", "N", "B", "B", "N", "B", "N", "N", "N", "N", "N", "N", "B", "B", "B", "B", "B", "B", "N", "N", "N", "N", "N", "N", "B", "B", "B", "B", "B", "B", "N", "N", "N", "N", "N", "N", "B", "B", "B", "B", "B", "B", "N", "N", "N", "N", "N", "N", "B", "B", "B", "B", "B", "B", "N", "N", "N", "N", "N", "N", "B", "B", "B", "B", "B", "B", "N", "N", "N", "N", "N", "N", "B", "B", "B", "B", "B", "B", "N", "B", "N", "B", "N", "B", "B", "N", "N", "N", "B", "B", "B", "N", "B", "B", "N", "N", "N", "N", "B", "B", "N", "B", "B", "B", "B", "B", "N", "N", "B", "N", "N", "B", "N", "N", "B", "N", "B", "B", "N", "B", "N", "B", "B", "N", "N", "N", "B", "B", "B", "B", "B", "N", "B", "N", "N", "N", "N", "N", "Ga", "Ga", "Ga", "Ga", "Ga", "Ga", "Ga", "Ga", "Ga", "Ga", "Ga", "Ga", "Ga", "Ga", "Ga", "Ga", "Ga", "Ga", "Ga", "Ga", "Ga", "Ga", "Ga", "Ga", "Ga", "Ga", "Ga", "Ga"], "cartesian_positions_angstrom": [[-6.413, 5.321, -12.011], [-2.7, 3.025, -11.752], [-0.121, 0.241, -11.838], [-0.037, 3.041, -11.478], [-6.448, 7.963, -11.61], [-3.859, 5.499, -11.42], [-1.492, 5.044, -10.405], [-8.63, 8.582, -10.353], [-7.727, 5.689, -9.806], [-1.295, 4.418, -8.36], [-8.935, 8.084, -8.332], [1.272, 4.441, -8.323], [-3.84, 4.426, -8.304], [-3.842, 8.039, -8.301], [-7.632, 7.227, -8.282], [-6.333, 8.062, -8.277], [-0.009, 0.173, -8.088], [0.018, 3.765, -8.086], [-2.587, 3.754, -8.066], [-5.108, 3.776, -8.064], [-5.098, 7.356, -8.025], [-7.646, 9.898, -7.082], [-2.56, 6.275, -7.055], [-0.001, 2.67, -7.076], [-1.273, 1.778, -7.048], [-8.923, 9.019, -7.062], [-2.558, 2.653, -7.068], [-1.289, 5.41, -7.029], [-5.108, 6.26, -7.04], [-3.832, 5.388, -7.03], [-6.36, 9.014, -7.024], [-7.647, 6.29, -7.017], [-6.395, 5.401, -6.994], [-8.935, 8.127, -5.765], [-1.272, 0.893, -5.76], [-1.285, 4.499, -5.768], [0.013, 0.001, -5.726], [-3.834, 8.112, -5.727], [0.005, 3.612, -5.726], [-3.833, 4.499, -5.745], [-7.658, 7.215, -5.729], [-6.384, 8.118, -5.742], [-5.114, 3.608, -5.7], [-2.561, 3.602, -5.707], [-5.113, 7.222, -5.691], [-0.003, 2.707, -4.484], [-7.654, 9.937, -4.481], [1.287, 1.811, -4.466], [-5.114, 6.312, -4.464], [-1.28, 5.408, -4.459], [-2.557, 2.693, -4.473], [-1.273, 1.797, -4.46], [-2.556, 6.309, -4.47], [-6.385, 9.026, -4.455], [-3.836, 5.413, -4.453], [-7.672, 6.319, -4.466], [-6.397, 5.422, -4.442], [-6.387, 8.13, -3.194], [-3.832, 4.517, -3.194], [-6.387, 4.517, -3.194], [-1.278, 4.517, -3.194], [-8.942, 8.13, -3.194], [-1.278, 0.903, -3.194], [-7.665, 7.227, -3.194], [-5.11, 3.613, -3.194], [-5.11, 7.227, -3.194], [-2.555, 3.613, -3.194], [0.0, 0.0, -3.194], [0.0, 3.613, -3.194], [-7.665, 6.323, -1.916], [-2.555, 6.323, -1.916], [-5.11, 6.323, -1.916], [-2.555, 2.71, -1.916], [-7.665, 9.936, -1.916], [0.0, 2.71, -1.916], [-6.387, 9.033, -1.916], [-3.832, 5.42, -1.916], [-6.387, 5.42, -1.916], [-1.278, 5.42, -1.916], [1.278, 1.807, -1.916], [-1.278, 1.807, -1.916], [-6.387, 8.13, -0.639], [-3.832, 4.517, -0.639], [-6.387, 4.517, -0.639], [-1.278, 4.517, -0.639], [-8.942, 8.13, -0.639], [-1.278, 0.903, -0.639], [-7.665, 7.227, -0.639], [-5.11, 3.613, -0.639], [-5.11, 7.227, -0.639], [-2.555, 3.613, -0.639], [0.0, 0.0, -0.639], [0.0, 3.613, -0.639], [-7.665, 6.323, 0.639], [-2.555, 6.323, 0.639], [-5.11, 6.323, 0.639], [-2.555, 2.71, 0.639], [-7.665, 9.936, 0.639], [0.0, 2.71, 0.639], [-6.387, 9.033, 0.639], [-3.832, 5.42, 0.639], [-6.387, 5.42, 0.639], [-1.278, 5.42, 0.639], [1.278, 1.807, 0.639], [-1.278, 1.807, 0.639], [-6.387, 8.13, 1.916], [-3.832, 4.517, 1.916], [-6.387, 4.517, 1.916], [-1.278, 4.517, 1.916], [-8.942, 8.13, 1.916], [-1.278, 0.903, 1.916], [-7.665, 7.227, 1.916], [-5.11, 3.613, 1.916], [-5.11, 7.227, 1.916], [-2.555, 3.613, 1.916], [0.0, 0.0, 1.916], [0.0, 3.613, 1.916], [-7.665, 6.323, 3.194], [-2.555, 6.323, 3.194], [-5.11, 6.323, 3.194], [-2.555, 2.71, 3.194], [-7.665, 9.936, 3.194], [0.0, 2.71, 3.194], [-6.387, 9.033, 3.194], [-3.832, 5.42, 3.194], [-6.387, 5.42, 3.194], [-1.278, 5.42, 3.194], [1.278, 1.807, 3.194], [-1.278, 1.807, 3.194], [-6.392, 8.123, 4.462], [-5.112, 7.226, 4.451], [-8.946, 8.129, 4.461], [-7.673, 7.229, 4.453], [-1.276, 0.912, 4.466], [-5.104, 3.611, 4.461], [-0.006, 0.008, 4.456], [-3.828, 4.51, 4.466], [-6.389, 4.509, 4.47], [-1.274, 4.519, 4.468], [0.006, 3.622, 4.464], [-2.545, 3.614, 4.463], [-6.398, 9.031, 5.718], [-7.667, 9.938, 5.737], [1.274, 1.809, 5.724], [-6.392, 5.411, 5.727], [-5.113, 6.304, 5.734], [-7.667, 6.309, 5.734], [-2.561, 6.31, 5.749], [0.004, 2.717, 5.745], [-1.271, 1.815, 5.732], [-3.83, 5.408, 5.726], [-2.555, 2.709, 5.748], [-1.271, 5.42, 5.735], [-7.673, 7.223, 6.963], [-5.121, 7.218, 6.962], [-5.11, 3.612, 6.983], [-0.007, -0.009, 7.002], [-6.394, 8.108, 6.998], [-1.273, 0.9, 7.006], [0.005, 3.616, 7.013], [-8.944, 8.109, 7.007], [-3.838, 4.511, 7.014], [-2.553, 3.609, 7.015], [-6.4, 4.498, 7.023], [-1.281, 4.522, 7.031], [1.274, 1.798, 8.28], [-7.662, 9.904, 8.284], [-6.403, 9.022, 8.278], [-1.27, 1.806, 8.293], [0.009, 2.699, 8.305], [-6.4, 5.418, 8.279], [-7.67, 6.278, 8.312], [-1.266, 5.426, 8.32], [-3.827, 5.398, 8.315], [-2.548, 2.703, 8.321], [-2.567, 6.306, 8.326], [-5.12, 6.276, 8.312], [-7.641, 7.371, 9.319], [-5.146, 7.36, 9.316], [-5.1, 3.782, 9.352], [-2.574, 3.718, 9.502], [0.017, 3.678, 9.53], [-1.258, 0.893, 9.533], [-0.003, 0.022, 9.535], [-6.384, 8.05, 9.561], [-8.901, 8.049, 9.573], [-3.861, 4.48, 9.579], [-1.281, 4.525, 9.6], [-3.867, 8.047, 9.618], [-8.433, 9.49, 11.017], [-0.929, 2.294, 11.11], [-0.902, 5.685, 11.344], [-6.686, 5.022, 11.649], [-8.311, 6.577, 12.761], [-4.857, 3.597, 12.791], [1.274, 4.402, 13.066], [-4.81, 6.376, 12.965], [-1.317, 3.992, 13.326], [-8.051, 9.036, 13.46], [-3.328, 4.383, 14.73], [-6.5, 6.895, 14.783], [0.122, 2.037, 14.876], [-3.237, 6.943, 15.237], [-6.275, 9.478, 15.326], [0.244, 4.623, 15.444], [-6.477, 5.097, 16.859], [0.221, 0.239, 16.814], [-3.272, 2.731, 16.878], [-6.329, 7.681, 17.262], [0.414, 2.823, 17.36], [-3.031, 5.258, 17.277], [-4.852, 5.449, 18.942], [-8.265, 8.023, 18.774], [-1.527, 3.064, 18.869], [-4.686, 8.02, 19.312], [2.12, 3.441, 19.275], [-1.36, 5.72, 19.355]]}, "structure_relaxed_in_r2scan": {"lattice_angstrom": [[2.555, 3.613, 0.0], [-10.22, 7.227, 0.0], [-1.866, 0.334, 32.82]], "species": ["Ga", "Ga", "Ga", "Ga", "Ga", "Ga", "Ga", "Ga", "Ga", "N", "N", "N", "N", "N", "B", "N", "B", "B", "B", "B", "B", "N", "N", "N", "B", "B", "N", "B", "N", "B", "B", "N", "B", "N", "N", "N", "B", "N", "B", "N", "B", "N", "B", "B", "B", "N", "N", "B", "N", "B", "N", "B", "N", "B", "B", "N", "B", "N", "N", "N", "N", "N", "N", "B", "B", "B", "B", "B", "B", "N", "N", "N", "N", "N", "N", "B", "B", "B", "B", "B", "B", "N", "N", "N", "N", "N", "N", "B", "B", "B", "B", "B", "B", "N", "N", "N", "N", "N", "N", "B", "B", "B", "B", "B", "B", "N", "N", "N", "N", "N", "N", "B", "B", "B", "B", "B", "B", "N", "N", "N", "N", "N", "N", "B", "B", "B", "B", "B", "B", "N", "B", "N", "B", "N", "B", "B", "N", "N", "N", "B", "B", "B", "N", "B", "B", "N", "N", "N", "N", "B", "B", "N", "B", "B", "B", "B", "B", "N", "N", "B", "N", "N", "B", "N", "N", "B", "N", "B", "B", "N", "B", "N", "B", "B", "N", "N", "N", "B", "B", "B", "B", "B", "N", "B", "N", "N", "N", "N", "N", "Ga", "Ga", "Ga", "Ga", "Ga", "Ga", "Ga", "Ga", "Ga", "Ga", "Ga", "Ga", "Ga", "Ga", "Ga", "Ga", "Ga", "Ga", "Ga", "Ga", "Ga", "Ga", "Ga", "Ga", "Ga", "Ga", "Ga", "Ga"], "cartesian_positions_angstrom": [[-5.909, 5.633, -11.54], [-2.627, 3.433, -11.691], [0.517, 1.201, -11.883], [0.699, 3.91, -11.412], [-6.723, 8.234, -11.736], [-3.438, 6.408, -11.398], [-1.306, 5.18, -10.401], [-8.255, 9.377, -9.904], [-7.926, 5.787, -9.88], [-1.3, 4.462, -8.332], [-8.941, 8.123, -8.332], [1.236, 4.5, -8.287], [-3.847, 4.463, -8.283], [-3.839, 8.064, -8.276], [-7.672, 7.24, -8.331], [-6.339, 8.058, -8.305], [-0.029, 0.07, -8.348], [0.012, 3.799, -8.073], [-2.59, 3.771, -8.097], [-5.118, 3.79, -8.084], [-5.101, 7.375, -8.049], [-7.656, 9.918, -7.06], [-2.568, 6.301, -7.044], [-0.006, 2.692, -7.059], [-1.275, 1.801, -7.084], [-8.924, 9.017, -7.089], [-2.567, 2.694, -7.054], [-1.291, 5.438, -7.047], [-5.115, 6.291, -7.026], [-3.844, 5.418, -7.049], [-6.385, 9.034, -7.062], [-7.664, 6.314, -7.025], [-6.413, 5.43, -7.036], [-8.944, 8.132, -5.762], [-1.278, 0.904, -5.753], [-1.283, 4.515, -5.757], [0.008, -0.006, -5.784], [-3.836, 8.123, -5.731], [0.009, 3.614, -5.746], [-3.835, 4.512, -5.73], [-7.673, 7.225, -5.762], [-6.387, 8.124, -5.747], [-5.116, 3.619, -5.717], [-2.56, 3.614, -5.732], [-5.12, 7.231, -5.71], [0.002, 2.712, -4.476], [-7.663, 9.938, -4.481], [1.283, 1.799, -4.487], [-5.111, 6.315, -4.461], [-1.281, 5.415, -4.475], [-2.558, 2.705, -4.472], [-1.268, 1.798, -4.483], [-2.558, 6.318, -4.465], [-6.388, 9.032, -4.478], [-3.836, 5.416, -4.465], [-7.665, 6.324, -4.467], [-6.398, 5.418, -4.465], [-6.387, 8.13, -3.194], [-3.832, 4.517, -3.194], [-6.387, 4.517, -3.194], [-1.278, 4.517, -3.194], [-8.942, 8.13, -3.194], [-1.278, 0.903, -3.194], [-7.665, 7.227, -3.194], [-5.11, 3.613, -3.194], [-5.11, 7.227, -3.194], [-2.555, 3.613, -3.194], [0.0, 0.0, -3.194], [0.0, 3.613, -3.194], [-7.665, 6.323, -1.916], [-2.555, 6.323, -1.916], [-5.11, 6.323, -1.916], [-2.555, 2.71, -1.916], [-7.665, 9.936, -1.916], [0.0, 2.71, -1.916], [-6.387, 9.033, -1.916], [-3.832, 5.42, -1.916], [-6.387, 5.42, -1.916], [-1.278, 5.42, -1.916], [1.278, 1.807, -1.916], [-1.278, 1.807, -1.916], [-6.387, 8.13, -0.639], [-3.832, 4.517, -0.639], [-6.387, 4.517, -0.639], [-1.278, 4.517, -0.639], [-8.942, 8.13, -0.639], [-1.278, 0.903, -0.639], [-7.665, 7.227, -0.639], [-5.11, 3.613, -0.639], [-5.11, 7.227, -0.639], [-2.555, 3.613, -0.639], [0.0, 0.0, -0.639], [0.0, 3.613, -0.639], [-7.665, 6.323, 0.639], [-2.555, 6.323, 0.639], [-5.11, 6.323, 0.639], [-2.555, 2.71, 0.639], [-7.665, 9.936, 0.639], [0.0, 2.71, 0.639], [-6.387, 9.033, 0.639], [-3.832, 5.42, 0.639], [-6.387, 5.42, 0.639], [-1.278, 5.42, 0.639], [1.278, 1.807, 0.639], [-1.278, 1.807, 0.639], [-6.387, 8.13, 1.916], [-3.832, 4.517, 1.916], [-6.387, 4.517, 1.916], [-1.278, 4.517, 1.916], [-8.942, 8.13, 1.916], [-1.278, 0.903, 1.916], [-7.665, 7.227, 1.916], [-5.11, 3.613, 1.916], [-5.11, 7.227, 1.916], [-2.555, 3.613, 1.916], [0.0, 0.0, 1.916], [0.0, 3.613, 1.916], [-7.665, 6.323, 3.194], [-2.555, 6.323, 3.194], [-5.11, 6.323, 3.194], [-2.555, 2.71, 3.194], [-7.665, 9.936, 3.194], [0.0, 2.71, 3.194], [-6.387, 9.033, 3.194], [-3.832, 5.42, 3.194], [-6.387, 5.42, 3.194], [-1.278, 5.42, 3.194], [1.278, 1.807, 3.194], [-1.278, 1.807, 3.194], [-6.388, 8.129, 4.464], [-5.11, 7.227, 4.466], [-8.945, 8.129, 4.465], [-7.67, 7.23, 4.463], [-1.279, 0.903, 4.465], [-5.104, 3.612, 4.472], [-0.005, 0.0, 4.469], [-3.829, 4.517, 4.469], [-6.386, 4.517, 4.47], [-1.277, 4.517, 4.469], [-0.0, 3.612, 4.475], [-2.55, 3.61, 4.476], [-6.396, 9.035, 5.739], [-7.667, 9.934, 5.737], [1.271, 1.81, 5.743], [-6.39, 5.423, 5.743], [-5.11, 6.32, 5.745], [-7.668, 6.323, 5.741], [-2.551, 6.324, 5.751], [-0.002, 2.708, 5.746], [-1.277, 1.802, 5.755], [-3.825, 5.415, 5.752], [-2.552, 2.71, 5.749], [-1.267, 5.416, 5.755], [-7.675, 7.238, 6.992], [-5.115, 7.234, 6.994], [-5.103, 3.618, 7.012], [-0.008, -0.006, 7.027], [-6.39, 8.126, 7.008], [-1.275, 0.901, 7.02], [0.006, 3.613, 7.034], [-8.946, 8.125, 7.012], [-3.83, 4.519, 7.021], [-2.542, 3.614, 7.035], [-6.39, 4.52, 7.026], [-1.272, 4.524, 7.03], [1.277, 1.809, 8.314], [-7.663, 9.925, 8.293], [-6.408, 9.048, 8.317], [-1.271, 1.801, 8.328], [0.006, 2.704, 8.313], [-6.397, 5.434, 8.313], [-7.668, 6.298, 8.312], [-1.262, 5.43, 8.334], [-3.826, 5.409, 8.35], [-2.545, 2.712, 8.313], [-2.564, 6.317, 8.328], [-5.116, 6.299, 8.318], [-7.655, 7.381, 9.346], [-5.136, 7.375, 9.348], [-5.097, 3.789, 9.37], [-2.57, 3.696, 9.558], [0.001, 3.677, 9.573], [-1.264, 0.89, 9.553], [-0.007, 0.018, 9.592], [-6.386, 8.056, 9.547], [-8.901, 8.065, 9.582], [-3.86, 4.485, 9.574], [-1.288, 4.544, 9.584], [-3.856, 8.07, 9.603], [-8.31, 9.495, 11.08], [-0.907, 2.296, 11.107], [-0.916, 5.721, 11.287], [-6.633, 5.113, 11.652], [-8.376, 6.608, 12.743], [-4.797, 3.671, 12.74], [1.334, 4.476, 13.125], [-4.859, 6.555, 12.932], [-1.283, 4.054, 13.264], [-8.13, 9.097, 13.514], [-3.244, 4.295, 14.765], [-6.549, 6.891, 14.772], [0.106, 1.937, 15.02], [-3.208, 6.884, 15.141], [-6.32, 9.474, 15.353], [0.143, 4.541, 15.432], [-6.348, 5.087, 16.753], [0.286, 0.188, 16.984], [-3.145, 2.754, 16.879], [-6.281, 7.69, 17.256], [0.446, 2.789, 17.37], [-3.024, 5.344, 17.236], [-4.839, 5.482, 18.962], [-8.141, 7.324, 18.911], [-1.468, 3.141, 18.9], [-4.675, 8.168, 19.213], [2.056, 3.236, 19.41], [-1.371, 5.764, 19.247]]}}, {"contact_face": "(010)", "contact_strains_percent": [-2.2, -6.6], "area_angstrom2": 55.4, "formula": "B84Ga42N84", "electron_barrier_eV": 1.88, "hole_barrier_eV": 3.9, "interface_energy_J_per_m2": 3.45, "rough_electron_barriers_at_the_semiconductors_upper_and_lower_faces_from_the_field_in_its_middle_eV": [1.97, 1.79], "k_mesh": [6, 2, 1], "largest_force_eV_per_angstrom": 0.194, "relaxation_settled": true, "thickest_mixed_layer_angstrom": 0.0, "contact_atoms": 42, "contact_atoms_over_3.6_angstrom_from_the_semiconductors": 27, "structure_from_the_learned_potential": {"lattice_angstrom": [[2.555, 3.613, 0.0], [-10.22, 7.227, 0.0], [1.469, -0.6, 33.537]], "species": ["Ga", "Ga", "Ga", "Ga", "Ga", "Ga", "Ga", "Ga", "Ga", "N", "N", "N", "B", "N", "N", "N", "B", "B", "B", "B", "B", "N", "B", "N", "N", "N", "N", "B", "B", "B", "N", "B", "B", "N", "N", "B", "N", "N", "N", "N", "B", "B", "B", "B", "B", "N", "N", "N", "B", "N", "B", "N", "B", "N", "B", "B", "B", "N", "N", "N", "N", "N", "N", "B", "B", "B", "B", "B", "B", "N", "N", "N", "N", "N", "N", "B", "B", "B", "B", "B", "B", "N", "N", "N", "N", "N", "N", "B", "B", "B", "B", "B", "B", "N", "N", "N", "N", "N", "N", "B", "B", "B", "B", "B", "B", "N", "N", "N", "N", "N", "N", "B", "B", "B", "B", "B", "B", "N", "N", "N", "N", "N", "N", "B", "B", "B", "B", "B", "B", "B", "B", "B", "N", "B", "B", "B", "N", "N", "N", "N", "N", "B", "B", "B", "B", "B", "N", "N", "N", "N", "N", "N", "B", "B", "B", "B", "N", "B", "N", "B", "N", "B", "N", "N", "N", "B", "B", "B", "B", "B", "N", "N", "N", "B", "N", "N", "N", "Ga", "Ga", "Ga", "Ga", "Ga", "Ga", "Ga", "Ga", "Ga", "Ga", "Ga", "Ga", "Ga", "Ga", "Ga", "Ga", "Ga", "Ga", "Ga", "Ga", "Ga", "Ga", "Ga", "Ga", "Ga", "Ga", "Ga", "Ga", "Ga", "Ga", "Ga", "Ga", "Ga"], "cartesian_positions_angstrom": [[-2.346, 1.583, -11.918], [-4.63, 5.16, -11.718], [2.057, 3.443, -11.584], [-2.166, 4.054, -11.687], [-7.935, 6.642, -11.648], [-4.314, 7.722, -11.575], [1.052, 1.469, -10.415], [-6.526, 8.364, -10.445], [-2.77, 5.775, -9.892], [-8.961, 8.019, -8.352], [-6.395, 8.024, -8.35], [-3.782, 4.454, -8.314], [-5.101, 3.65, -8.304], [1.269, 4.436, -8.306], [-1.276, 4.436, -8.293], [-3.838, 8.062, -8.288], [-5.077, 7.374, -8.069], [-0.004, 3.782, -8.067], [-0.042, 0.146, -8.067], [-7.673, 7.345, -8.072], [-2.532, 3.757, -8.045], [-5.105, 6.27, -7.068], [-6.374, 5.371, -7.063], [-0.0, 2.663, -7.061], [-7.676, 9.886, -7.068], [-7.672, 6.273, -7.066], [-2.549, 2.662, -7.047], [-3.81, 5.402, -7.041], [-1.277, 1.785, -7.04], [1.266, 1.798, -7.029], [-2.54, 6.295, -7.032], [-1.28, 5.415, -7.016], [-6.396, 9.026, -7.03], [-6.392, 8.117, -5.761], [-8.944, 8.109, -5.764], [-5.105, 3.595, -5.738], [-3.83, 4.501, -5.75], [-6.392, 4.495, -5.75], [-1.279, 0.892, -5.743], [-1.273, 4.501, -5.738], [-5.107, 7.208, -5.724], [-2.555, 3.61, -5.704], [-7.662, 7.213, -5.718], [-0.002, 3.606, -5.709], [-0.008, -0.005, -5.705], [-2.552, 2.699, -4.47], [-5.108, 6.314, -4.476], [-2.555, 6.314, -4.469], [-3.828, 5.411, -4.462], [-7.659, 6.313, -4.479], [-6.377, 5.403, -4.467], [-7.669, 9.92, -4.474], [-6.383, 9.03, -4.456], [0.003, 2.698, -4.471], [-1.28, 5.418, -4.452], [-1.277, 1.802, -4.45], [1.273, 1.795, -4.458], [-6.387, 8.13, -3.194], [-3.832, 4.517, -3.194], [-6.387, 4.517, -3.194], [-1.278, 4.517, -3.194], [-8.942, 8.13, -3.194], [-1.278, 0.903, -3.194], [-7.665, 7.227, -3.194], [-5.11, 3.613, -3.194], [-5.11, 7.227, -3.194], [-2.555, 3.613, -3.194], [-10.22, 7.227, -3.194], [0.0, 3.613, -3.194], [-7.665, 6.323, -1.916], [-2.555, 6.323, -1.916], [-5.11, 6.323, -1.916], [-2.555, 2.71, -1.916], [-7.665, 9.936, -1.916], [0.0, 2.71, -1.916], [-6.387, 9.033, -1.916], [-3.832, 5.42, -1.916], [-6.387, 5.42, -1.916], [-1.278, 5.42, -1.916], [1.278, 1.807, -1.916], [-1.278, 1.807, -1.916], [-6.387, 8.13, -0.639], [-3.832, 4.517, -0.639], [-6.387, 4.517, -0.639], [-1.278, 4.517, -0.639], [-8.942, 8.13, -0.639], [-1.278, 0.903, -0.639], [-7.665, 7.227, -0.639], [-5.11, 3.613, -0.639], [-5.11, 7.227, -0.639], [-2.555, 3.613, -0.639], [0.0, 0.0, -0.639], [0.0, 3.613, -0.639], [-7.665, 6.323, 0.639], [-2.555, 6.323, 0.639], [-5.11, 6.323, 0.639], [-2.555, 2.71, 0.639], [-7.665, 9.936, 0.639], [0.0, 2.71, 0.639], [-6.387, 9.033, 0.639], [-3.832, 5.42, 0.639], [-6.387, 5.42, 0.639], [-1.278, 5.42, 0.639], [-8.942, 9.033, 0.639], [-1.278, 1.807, 0.639], [-6.387, 8.13, 1.916], [-3.832, 4.517, 1.916], [-6.387, 4.517, 1.916], [-1.278, 4.517, 1.916], [-8.942, 8.13, 1.916], [-1.278, 0.903, 1.916], [-7.665, 7.227, 1.916], [-5.11, 3.613, 1.916], [-5.11, 7.227, 1.916], [-2.555, 3.613, 1.916], [-10.22, 7.227, 1.916], [0.0, 3.613, 1.916], [-7.665, 6.323, 3.194], [-2.555, 6.323, 3.194], [-5.11, 6.323, 3.194], [-2.555, 2.71, 3.194], [-7.665, 9.936, 3.194], [0.0, 2.71, 3.194], [-6.387, 9.033, 3.194], [-3.832, 5.42, 3.194], [-6.387, 5.42, 3.194], [-1.278, 5.42, 3.194], [1.278, 1.807, 3.194], [-1.278, 1.807, 3.194], [-5.116, 3.613, 4.455], [-0.002, 3.606, 4.453], [-0.001, -0.003, 4.45], [-1.285, 0.897, 4.472], [-5.106, 7.226, 4.462], [-7.663, 7.219, 4.461], [-2.556, 3.612, 4.455], [-3.835, 4.508, 4.474], [-8.942, 8.12, 4.472], [-1.278, 4.511, 4.476], [-6.387, 8.12, 4.479], [-6.387, 4.516, 4.48], [-1.278, 1.803, 5.707], [-3.834, 5.416, 5.711], [-1.281, 5.416, 5.716], [1.278, 1.803, 5.71], [-6.382, 9.031, 5.716], [-0.003, 2.702, 5.742], [-2.557, 6.311, 5.746], [-7.663, 9.93, 5.738], [-5.104, 6.31, 5.755], [-7.661, 6.312, 5.758], [-2.56, 2.701, 5.757], [-6.382, 5.408, 5.753], [0.001, -0.012, 7.029], [-5.122, 3.61, 7.033], [0.002, 3.598, 7.032], [-3.83, 8.109, 7.052], [-2.554, 3.61, 7.036], [1.277, 4.478, 7.044], [-5.098, 7.213, 7.051], [-8.945, 8.101, 7.045], [-7.662, 7.226, 7.042], [-1.279, 4.473, 7.068], [-3.832, 4.464, 7.065], [-6.382, 8.093, 7.068], [-3.821, 5.56, 8.064], [1.27, 1.983, 8.052], [-1.253, 1.945, 8.053], [-6.416, 9.202, 8.056], [-1.289, 5.568, 8.069], [-7.676, 9.868, 8.286], [-2.554, 6.227, 8.303], [-0.007, 2.636, 8.284], [-6.393, 5.44, 8.326], [-7.698, 6.303, 8.315], [-5.072, 6.255, 8.334], [-2.547, 2.605, 8.349], [-4.197, 7.607, 9.914], [-7.998, 6.786, 10.324], [-2.332, 2.828, 10.466], [1.455, 4.228, 11.274], [-2.098, 7.213, 11.546], [-6.299, 8.369, 11.501], [-9.004, 8.97, 11.398], [-4.657, 6.167, 11.972], [-1.268, 4.657, 11.776], [0.389, 4.634, 13.807], [-2.987, 6.921, 14.024], [-6.305, 9.282, 13.836], [-2.884, 3.642, 13.748], [-6.244, 5.88, 13.944], [-9.738, 8.189, 13.735], [-1.537, 5.298, 15.568], [-4.984, 7.659, 15.637], [-8.446, 10.021, 15.283], [-0.86, 2.754, 15.343], [-4.22, 5.087, 15.601], [-7.629, 7.524, 15.441], [-1.169, 5.778, 17.994], [-4.67, 8.24, 18.043], [-8.048, 10.455, 17.728], [-4.552, 4.663, 18.035], [-7.968, 7.138, 17.894], [-1.034, 2.217, 17.784], [-3.249, 6.406, 19.552], [-6.768, 8.969, 19.619], [0.278, 3.983, 19.394], [-2.323, 3.873, 19.494], [-5.912, 6.424, 19.52], [-9.392, 8.576, 19.59]]}, "structure_relaxed_in_r2scan": {"lattice_angstrom": [[2.555, 3.613, 0.0], [-10.22, 7.227, 0.0], [1.487, -0.751, 33.354]], "species": ["Ga", "Ga", "Ga", "Ga", "Ga", "Ga", "Ga", "Ga", "Ga", "N", "N", "N", "B", "N", "N", "N", "B", "B", "B", "B", "B", "N", "B", "N", "N", "N", "N", "B", "B", "B", "N", "B", "B", "N", "N", "B", "N", "N", "N", "N", "B", "B", "B", "B", "B", "N", "N", "N", "B", "N", "B", "N", "B", "N", "B", "B", "B", "N", "N", "N", "N", "N", "N", "B", "B", "B", "B", "B", "B", "N", "N", "N", "N", "N", "N", "B", "B", "B", "B", "B", "B", "N", "N", "N", "N", "N", "N", "B", "B", "B", "B", "B", "B", "N", "N", "N", "N", "N", "N", "B", "B", "B", "B", "B", "B", "N", "N", "N", "N", "N", "N", "B", "B", "B", "B", "B", "B", "N", "N", "N", "N", "N", "N", "B", "B", "B", "B", "B", "B", "B", "B", "B", "N", "B", "B", "B", "N", "N", "N", "N", "N", "B", "B", "B", "B", "B", "N", "N", "N", "N", "N", "N", "B", "B", "B", "B", "N", "B", "N", "B", "N", "B", "N", "N", "N", "B", "B", "B", "B", "B", "N", "N", "N", "B", "N", "N", "N", "Ga", "Ga", "Ga", "Ga", "Ga", "Ga", "Ga", "Ga", "Ga", "Ga", "Ga", "Ga", "Ga", "Ga", "Ga", "Ga", "Ga", "Ga", "Ga", "Ga", "Ga", "Ga", "Ga", "Ga", "Ga", "Ga", "Ga", "Ga", "Ga", "Ga", "Ga", "Ga", "Ga"], "cartesian_positions_angstrom": [[-2.51, 1.723, -11.691], [-4.684, 5.268, -11.689], [2.014, 3.726, -11.619], [-2.213, 4.148, -11.702], [-8.027, 6.732, -11.601], [-4.312, 7.776, -11.507], [1.065, 1.69, -10.44], [-6.517, 8.367, -10.466], [-2.809, 5.877, -9.938], [-8.958, 8.063, -8.309], [-6.402, 8.06, -8.321], [-3.782, 4.497, -8.323], [-5.105, 3.671, -8.351], [1.274, 4.466, -8.271], [-1.267, 4.456, -8.275], [-3.847, 8.105, -8.29], [-5.075, 7.398, -8.1], [0.001, 3.789, -8.093], [-0.032, 0.162, -8.088], [-7.681, 7.36, -8.104], [-2.541, 3.796, -8.065], [-5.105, 6.302, -7.062], [-6.374, 5.404, -7.089], [-0.001, 2.691, -7.048], [-7.67, 9.912, -7.052], [-7.676, 6.306, -7.054], [-2.554, 2.699, -7.041], [-3.807, 5.427, -7.072], [-1.284, 1.819, -7.063], [1.266, 1.817, -7.049], [-2.541, 6.322, -7.032], [-1.287, 5.442, -7.052], [-6.392, 9.039, -7.055], [-6.39, 8.124, -5.758], [-8.948, 8.127, -5.752], [-5.106, 3.609, -5.764], [-3.831, 4.52, -5.75], [-6.385, 4.52, -5.748], [-1.28, 0.908, -5.738], [-1.275, 4.517, -5.734], [-5.095, 7.224, -5.744], [-2.559, 3.625, -5.723], [-7.668, 7.228, -5.734], [-0.004, 3.624, -5.723], [-0.011, 0.01, -5.72], [-2.556, 2.708, -4.466], [-5.112, 6.322, -4.476], [-2.556, 6.324, -4.468], [-3.83, 5.417, -4.478], [-7.668, 6.322, -4.476], [-6.384, 5.412, -4.479], [-7.667, 9.928, -4.472], [-6.385, 9.029, -4.475], [-0.002, 2.704, -4.469], [-1.284, 5.422, -4.468], [-1.284, 1.806, -4.466], [1.271, 1.804, -4.47], [-6.387, 8.13, -3.194], [-3.832, 4.517, -3.194], [-6.387, 4.517, -3.194], [-1.278, 4.517, -3.194], [-8.942, 8.13, -3.194], [-1.278, 0.903, -3.194], [-7.665, 7.227, -3.194], [-5.11, 3.613, -3.194], [-5.11, 7.227, -3.194], [-2.555, 3.613, -3.194], [-10.22, 7.227, -3.194], [0.0, 3.613, -3.194], [-7.665, 6.323, -1.916], [-2.555, 6.323, -1.916], [-5.11, 6.323, -1.916], [-2.555, 2.71, -1.916], [-7.665, 9.936, -1.916], [0.0, 2.71, -1.916], [-6.387, 9.033, -1.916], [-3.832, 5.42, -1.916], [-6.387, 5.42, -1.916], [-1.278, 5.42, -1.916], [1.278, 1.807, -1.916], [-1.278, 1.807, -1.916], [-6.387, 8.13, -0.639], [-3.832, 4.517, -0.639], [-6.387, 4.517, -0.639], [-1.278, 4.517, -0.639], [-8.942, 8.13, -0.639], [-1.278, 0.903, -0.639], [-7.665, 7.227, -0.639], [-5.11, 3.613, -0.639], [-5.11, 7.227, -0.639], [-2.555, 3.613, -0.639], [0.0, 0.0, -0.639], [0.0, 3.613, -0.639], [-7.665, 6.323, 0.639], [-2.555, 6.323, 0.639], [-5.11, 6.323, 0.639], [-2.555, 2.71, 0.639], [-7.665, 9.936, 0.639], [0.0, 2.71, 0.639], [-6.387, 9.033, 0.639], [-3.832, 5.42, 0.639], [-6.387, 5.42, 0.639], [-1.278, 5.42, 0.639], [-8.942, 9.033, 0.639], [-1.278, 1.807, 0.639], [-6.387, 8.13, 1.916], [-3.832, 4.517, 1.916], [-6.387, 4.517, 1.916], [-1.278, 4.517, 1.916], [-8.942, 8.13, 1.916], [-1.278, 0.903, 1.916], [-7.665, 7.227, 1.916], [-5.11, 3.613, 1.916], [-5.11, 7.227, 1.916], [-2.555, 3.613, 1.916], [-10.22, 7.227, 1.916], [0.0, 3.613, 1.916], [-7.665, 6.323, 3.194], [-2.555, 6.323, 3.194], [-5.11, 6.323, 3.194], [-2.555, 2.71, 3.194], [-7.665, 9.936, 3.194], [0.0, 2.71, 3.194], [-6.387, 9.033, 3.194], [-3.832, 5.42, 3.194], [-6.387, 5.42, 3.194], [-1.278, 5.42, 3.194], [1.278, 1.807, 3.194], [-1.278, 1.807, 3.194], [-5.114, 3.614, 4.47], [-0.0, 3.609, 4.47], [0.007, -0.004, 4.47], [-1.277, 0.897, 4.466], [-5.105, 7.227, 4.478], [-7.661, 7.224, 4.477], [-2.558, 3.611, 4.474], [-3.832, 4.515, 4.471], [-8.939, 8.128, 4.47], [-1.28, 4.513, 4.468], [-6.384, 8.128, 4.477], [-6.384, 4.517, 4.472], [-1.276, 1.807, 5.723], [-3.836, 5.434, 5.726], [-1.284, 5.426, 5.724], [1.285, 1.812, 5.733], [-6.379, 9.039, 5.739], [-0.001, 2.707, 5.734], [-2.554, 6.325, 5.741], [-7.658, 9.939, 5.737], [-5.111, 6.324, 5.753], [-7.66, 6.327, 5.754], [-2.558, 2.706, 5.751], [-6.386, 5.415, 5.769], [0.007, 0.005, 7.058], [-5.122, 3.634, 7.059], [0.005, 3.61, 7.058], [-3.83, 8.126, 7.041], [-2.558, 3.626, 7.052], [1.281, 4.497, 7.035], [-5.095, 7.227, 7.078], [-8.942, 8.119, 7.039], [-7.662, 7.237, 7.069], [-1.278, 4.495, 7.046], [-3.832, 4.498, 7.049], [-6.38, 8.114, 7.065], [-3.821, 5.592, 8.078], [1.274, 1.973, 8.114], [-1.254, 1.952, 8.084], [-6.409, 9.217, 8.093], [-1.29, 5.576, 8.082], [-7.673, 9.892, 8.27], [-2.545, 6.257, 8.283], [-0.009, 2.658, 8.265], [-6.385, 5.45, 8.352], [-7.688, 6.32, 8.309], [-5.067, 6.281, 8.331], [-2.552, 2.636, 8.303], [-4.17, 7.707, 9.959], [-8.016, 6.89, 10.342], [-2.323, 2.863, 10.487], [1.364, 4.215, 11.188], [-2.095, 7.312, 11.576], [-6.296, 8.422, 11.424], [-9.138, 9.004, 11.193], [-4.606, 6.246, 11.992], [-1.335, 4.753, 11.774], [0.412, 4.746, 13.736], [-2.935, 6.977, 14.068], [-6.197, 9.346, 13.728], [-2.873, 3.698, 13.765], [-6.166, 5.881, 13.98], [-9.723, 8.215, 13.568], [-1.484, 5.327, 15.56], [-5.002, 7.663, 15.628], [-8.399, 10.028, 15.087], [-0.77, 2.821, 15.228], [-4.136, 5.168, 15.644], [-7.595, 7.603, 15.34], [-1.066, 5.808, 17.972], [-4.622, 8.316, 17.997], [-8.053, 10.481, 17.522], [-4.568, 4.62, 18.016], [-8.044, 7.142, 17.785], [-0.976, 2.237, 17.642], [-3.261, 6.352, 19.441], [-6.87, 8.965, 19.488], [0.421, 3.977, 19.286], [-2.196, 3.905, 19.379], [-5.899, 6.498, 19.426], [-9.505, 8.537, 19.556]]}}, {"contact_face": "(111)", "contact_strains_percent": [5.4, 0.4], "area_angstrom2": 55.4, "formula": "B84Ga28N84", "electron_barrier_eV": 1.96, "hole_barrier_eV": 3.82, "interface_energy_J_per_m2": 3.48, "rough_electron_barriers_at_the_semiconductors_upper_and_lower_faces_from_the_field_in_its_middle_eV": [2.11, 1.81], "k_mesh": [6, 2, 1], "largest_force_eV_per_angstrom": 0.289, "relaxation_settled": true, "thickest_mixed_layer_angstrom": 0.0, "contact_atoms": 28, "contact_atoms_over_3.6_angstrom_from_the_semiconductors": 13, "structure_from_the_learned_potential": {"lattice_angstrom": [[-2.555, 3.613, 0.0], [-10.22, -7.227, 0.0], [-0.368, -0.496, 29.054]], "species": ["Ga", "Ga", "Ga", "Ga", "Ga", "Ga", "Ga", "Ga", "N", "N", "B", "N", "N", "N", "N", "B", "B", "B", "B", "B", "N", "N", "N", "B", "N", "B", "B", "N", "N", "B", "B", "B", "N", "B", "N", "N", "N", "N", "B", "B", "N", "B", "B", "B", "N", "N", "N", "B", "B", "N", "B", "N", "B", "B", "B", "N", "N", "N", "N", "N", "N", "N", "B", "B", "B", "B", "B", "B", "N", "N", "N", "N", "N", "N", "B", "B", "B", "B", "B", "B", "N", "N", "N", "N", "N", "N", "B", "B", "B", "B", "B", "B", "N", "N", "N", "N", "N", "N", "B", "B", "B", "B", "B", "B", "N", "N", "N", "N", "N", "N", "B", "B", "B", "B", "B", "B", "N", "N", "N", "N", "N", "N", "B", "B", "B", "B", "B", "B", "B", "B", "B", "B", "N", "N", "B", "N", "N", "N", "N", "B", "B", "B", "B", "B", "B", "N", "N", "N", "N", "N", "N", "B", "B", "B", "B", "B", "N", "B", "N", "N", "N", "B", "N", "N", "B", "B", "B", "B", "B", "N", "N", "N", "N", "B", "N", "N", "Ga", "Ga", "Ga", "Ga", "Ga", "Ga", "Ga", "Ga", "Ga", "Ga", "Ga", "Ga", "Ga", "Ga", "Ga", "Ga", "Ga", "Ga", "Ga", "Ga"], "cartesian_positions_angstrom": [[-1.54, -1.105, -15.237], [-8.769, -2.693, -11.792], [-2.414, -0.642, -11.792], [-11.397, -5.238, -11.492], [-7.554, -0.277, -11.609], [-3.473, 1.527, -10.351], [-6.452, -2.308, -10.401], [-7.66, -5.141, -9.898], [-3.82, 0.803, -8.32], [-6.383, -2.76, -8.346], [-7.692, -3.604, -8.308], [-8.989, -2.767, -8.308], [-6.376, 0.81, -8.32], [-1.279, 0.802, -8.294], [-11.489, -2.804, -8.301], [-5.117, 0.141, -8.076], [-10.225, -7.073, -8.075], [-5.099, -3.451, -8.084], [-2.536, 0.134, -8.046], [-10.222, -3.472, -8.037], [-7.679, -0.941, -7.08], [-5.104, -0.95, -7.068], [-2.553, -0.958, -7.046], [-6.4, -1.817, -7.064], [-2.546, 2.661, -7.055], [-8.964, -1.822, -7.047], [-3.832, -1.84, -7.043], [-10.222, -4.569, -7.049], [-7.68, -4.543, -7.033], [-1.272, 1.775, -7.034], [-3.825, 1.793, -7.02], [-8.935, -5.431, -7.005], [-6.395, -2.716, -5.769], [-7.674, -3.621, -5.739], [-3.825, 0.882, -5.751], [-8.951, -2.715, -5.752], [-3.826, -2.728, -5.749], [-1.275, 0.89, -5.744], [-5.108, -0.013, -5.721], [-5.116, -3.612, -5.725], [-11.51, -2.727, -5.741], [-2.543, -0.007, -5.704], [-10.225, -7.238, -5.707], [-10.222, -3.612, -5.7], [-5.103, -0.914, -4.478], [-2.553, -0.917, -4.473], [-7.672, -0.912, -4.482], [-6.39, -1.807, -4.466], [-8.951, -1.809, -4.463], [-7.67, -4.521, -4.474], [-3.829, -1.818, -4.458], [-2.555, 2.695, -4.47], [-3.83, 1.797, -4.457], [-8.941, -5.422, -4.454], [-11.495, -5.429, -4.455], [-10.224, -4.527, -4.47], [-3.832, -2.71, -3.194], [-3.832, 0.903, -3.194], [-1.278, 0.903, -3.194], [-8.942, -6.323, -3.194], [-8.942, -2.71, -3.194], [-6.387, -2.71, -3.194], [-2.555, 0.0, -3.194], [0.0, 0.0, -3.194], [-10.22, -3.613, -3.194], [-7.665, -3.613, -3.194], [-5.11, -3.613, -3.194], [-5.11, 0.0, -3.194], [-2.555, -0.903, -1.916], [-2.555, 2.71, -1.916], [-10.22, -4.517, -1.916], [-7.665, -4.517, -1.916], [-7.665, -0.903, -1.916], [-5.11, -0.903, -1.916], [-1.278, 1.807, -1.916], [-8.942, -5.42, -1.916], [-8.942, -1.807, -1.916], [-6.387, -1.807, -1.916], [-3.832, -1.807, -1.916], [-3.832, 1.807, -1.916], [-1.278, 0.903, -0.639], [-8.942, -6.323, -0.639], [-8.942, -2.71, -0.639], [-6.387, -2.71, -0.639], [-3.832, -2.71, -0.639], [-3.832, 0.903, -0.639], [-10.22, -3.613, -0.639], [-7.665, -3.613, -0.639], [-5.11, -3.613, -0.639], [-5.11, 0.0, -0.639], [-2.555, 0.0, -0.639], [0.0, 0.0, -0.639], [-10.22, -4.517, 0.639], [-7.665, -4.517, 0.639], [-7.665, -0.903, 0.639], [-5.11, -0.903, 0.639], [-2.555, -0.903, 0.639], [-2.555, 2.71, 0.639], [-8.942, -1.807, 0.639], [-6.387, -1.807, 0.639], [-3.832, -1.807, 0.639], [-3.832, 1.807, 0.639], [-1.278, 1.807, 0.639], [-8.942, -5.42, 0.639], [-8.942, -2.71, 1.916], [-6.387, -2.71, 1.916], [-3.832, -2.71, 1.916], [-3.832, 0.903, 1.916], [-1.278, 0.903, 1.916], [-8.942, -6.323, 1.916], [-5.11, -3.613, 1.916], [-5.11, 0.0, 1.916], [-2.555, 0.0, 1.916], [-2.555, 3.613, 1.916], [-10.22, -3.613, 1.916], [-7.665, -3.613, 1.916], [-7.665, -0.903, 3.194], [-5.11, -0.903, 3.194], [-2.555, -0.903, 3.194], [-2.555, 2.71, 3.194], [-10.22, -4.517, 3.194], [-7.665, -4.517, 3.194], [-3.832, -1.807, 3.194], [-3.832, 1.807, 3.194], [-1.278, 1.807, 3.194], [-8.942, -5.42, 3.194], [-8.942, -1.807, 3.194], [-6.387, -1.807, 3.194], [-10.222, -3.618, 4.456], [-10.223, -7.232, 4.456], [-5.104, -3.615, 4.458], [-7.661, -3.614, 4.456], [-1.282, 0.893, 4.471], [-8.942, -2.718, 4.476], [-5.116, -0.004, 4.465], [-8.943, -6.33, 4.471], [-6.385, -2.717, 4.476], [-3.836, -2.713, 4.478], [-3.841, 0.897, 4.478], [-2.564, -0.006, 4.467], [-8.944, -1.806, 5.711], [-8.95, -5.423, 5.709], [-11.504, -5.425, 5.711], [-6.387, -1.807, 5.712], [-3.84, 1.806, 5.717], [-7.667, -0.919, 5.747], [-10.224, -4.524, 5.74], [-2.561, 2.702, 5.74], [-5.116, -0.917, 5.76], [-7.668, -4.525, 5.758], [-2.558, -0.911, 5.761], [-3.832, -1.816, 5.747], [-7.66, -3.613, 7.029], [-5.099, -3.625, 7.033], [-10.227, -7.242, 7.03], [-10.224, -3.635, 7.034], [-6.392, 0.879, 7.052], [-5.126, -0.019, 7.052], [-11.498, -2.752, 7.045], [-1.284, 0.871, 7.045], [-8.942, -2.757, 7.057], [-2.565, -0.006, 7.042], [-6.384, -2.757, 7.066], [-3.847, 0.865, 7.07], [-6.399, -1.659, 8.066], [-8.97, -5.285, 8.056], [-3.81, 1.975, 8.06], [-8.928, -1.669, 8.065], [-11.493, -5.255, 8.063], [-2.546, 2.64, 8.286], [-7.671, -1.003, 8.305], [-10.215, -4.596, 8.287], [-5.152, -0.965, 8.34], [-3.839, -1.779, 8.313], [-2.534, -0.929, 8.311], [-7.669, -4.618, 8.341], [-6.019, 0.402, 9.95], [-2.266, -0.394, 10.318], [-7.767, -4.218, 10.402], [-8.864, -2.37, 11.578], [-11.409, -5.377, 11.282], [-3.902, 1.224, 11.499], [-11.508, -2.858, 11.224], [-5.56, -0.839, 12.156], [-8.079, 0.184, 11.808], [-7.376, -2.631, 13.723], [-2.828, 4.076, 13.317], [-10.294, -2.966, 13.698], [-4.339, -1.268, 14.505], [-9.119, -4.834, 15.298], [-6.666, -0.181, 14.863], [-3.432, 0.912, 15.755], [-1.507, 2.232, 14.722], [-9.056, -1.112, 15.159], [-11.954, -3.154, 17.116], [-5.347, -0.701, 17.253]]}, "structure_relaxed_in_r2scan": {"lattice_angstrom": [[-2.555, 3.613, 0.0], [-10.22, -7.227, 0.0], [-0.633, -0.334, 28.935]], "species": ["Ga", "Ga", "Ga", "Ga", "Ga", "Ga", "Ga", "Ga", "N", "N", "B", "N", "N", "N", "N", "B", "B", "B", "B", "B", "N", "N", "N", "B", "N", "B", "B", "N", "N", "B", "B", "B", "N", "B", "N", "N", "N", "N", "B", "B", "N", "B", "B", "B", "N", "N", "N", "B", "B", "N", "B", "N", "B", "B", "B", "N", "N", "N", "N", "N", "N", "N", "B", "B", "B", "B", "B", "B", "N", "N", "N", "N", "N", "N", "B", "B", "B", "B", "B", "B", "N", "N", "N", "N", "N", "N", "B", "B", "B", "B", "B", "B", "N", "N", "N", "N", "N", "N", "B", "B", "B", "B", "B", "B", "N", "N", "N", "N", "N", "N", "B", "B", "B", "B", "B", "B", "N", "N", "N", "N", "N", "N", "B", "B", "B", "B", "B", "B", "B", "B", "B", "B", "N", "N", "B", "N", "N", "N", "N", "B", "B", "B", "B", "B", "B", "N", "N", "N", "N", "N", "N", "B", "B", "B", "B", "B", "N", "B", "N", "N", "N", "B", "N", "N", "B", "B", "B", "B", "B", "N", "N", "N", "N", "B", "N", "N", "Ga", "Ga", "Ga", "Ga", "Ga", "Ga", "Ga", "Ga", "Ga", "Ga", "Ga", "Ga", "Ga", "Ga", "Ga", "Ga", "Ga", "Ga", "Ga", "Ga"], "cartesian_positions_angstrom": [[-0.78, -1.497, -15.11], [-8.748, -2.832, -11.732], [-2.799, -0.594, -11.562], [-11.316, -5.239, -11.335], [-7.671, -0.352, -11.368], [-3.534, 1.66, -10.463], [-6.373, -2.157, -10.335], [-7.611, -4.922, -10.014], [-3.823, 0.846, -8.321], [-6.375, -2.738, -8.307], [-7.694, -3.593, -8.318], [-8.985, -2.759, -8.289], [-6.375, 0.861, -8.289], [-1.272, 0.847, -8.276], [-11.5, -2.768, -8.267], [-5.118, 0.179, -8.092], [-10.218, -7.051, -8.093], [-5.092, -3.442, -8.113], [-2.53, 0.158, -8.102], [-10.228, -3.444, -8.063], [-7.673, -0.918, -7.066], [-5.106, -0.91, -7.054], [-2.548, -0.923, -7.055], [-6.399, -1.803, -7.072], [-2.548, 2.689, -7.048], [-8.963, -1.812, -7.072], [-3.833, -1.797, -7.068], [-10.224, -4.537, -7.033], [-7.673, -4.521, -7.026], [-1.27, 1.81, -7.058], [-3.822, 1.817, -7.053], [-8.934, -5.402, -7.047], [-6.387, -2.704, -5.755], [-7.669, -3.614, -5.761], [-3.832, 0.903, -5.746], [-8.949, -2.713, -5.742], [-3.84, -2.708, -5.747], [-1.281, 0.902, -5.733], [-5.118, 0.008, -5.735], [-5.119, -3.612, -5.742], [-11.496, -2.705, -5.733], [-2.552, 0.005, -5.732], [-10.215, -7.212, -5.729], [-10.222, -3.61, -5.72], [-5.109, -0.903, -4.476], [-2.556, -0.905, -4.473], [-7.669, -0.904, -4.475], [-6.393, -1.806, -4.476], [-8.947, -1.809, -4.476], [-7.663, -4.512, -4.47], [-3.836, -1.81, -4.474], [-2.556, 2.713, -4.474], [-3.83, 1.811, -4.468], [-8.936, -5.416, -4.464], [-11.501, -5.42, -4.466], [-10.224, -4.524, -4.464], [-3.832, -2.71, -3.194], [-3.832, 0.903, -3.194], [-1.278, 0.903, -3.194], [-8.942, -6.323, -3.194], [-8.942, -2.71, -3.194], [-6.387, -2.71, -3.194], [-2.555, 0.0, -3.194], [0.0, 0.0, -3.194], [-10.22, -3.613, -3.194], [-7.665, -3.613, -3.194], [-5.11, -3.613, -3.194], [-5.11, 0.0, -3.194], [-2.555, -0.903, -1.916], [-2.555, 2.71, -1.916], [-10.22, -4.517, -1.916], [-7.665, -4.517, -1.916], [-7.665, -0.903, -1.916], [-5.11, -0.903, -1.916], [-1.278, 1.807, -1.916], [-8.942, -5.42, -1.916], [-8.942, -1.807, -1.916], [-6.387, -1.807, -1.916], [-3.832, -1.807, -1.916], [-3.832, 1.807, -1.916], [-1.278, 0.903, -0.639], [-8.942, -6.323, -0.639], [-8.942, -2.71, -0.639], [-6.387, -2.71, -0.639], [-3.832, -2.71, -0.639], [-3.832, 0.903, -0.639], [-10.22, -3.613, -0.639], [-7.665, -3.613, -0.639], [-5.11, -3.613, -0.639], [-5.11, 0.0, -0.639], [-2.555, 0.0, -0.639], [0.0, 0.0, -0.639], [-10.22, -4.517, 0.639], [-7.665, -4.517, 0.639], [-7.665, -0.903, 0.639], [-5.11, -0.903, 0.639], [-2.555, -0.903, 0.639], [-2.555, 2.71, 0.639], [-8.942, -1.807, 0.639], [-6.387, -1.807, 0.639], [-3.832, -1.807, 0.639], [-3.832, 1.807, 0.639], [-1.278, 1.807, 0.639], [-8.942, -5.42, 0.639], [-8.942, -2.71, 1.916], [-6.387, -2.71, 1.916], [-3.832, -2.71, 1.916], [-3.832, 0.903, 1.916], [-1.278, 0.903, 1.916], [-8.942, -6.323, 1.916], [-5.11, -3.613, 1.916], [-5.11, 0.0, 1.916], [-2.555, 0.0, 1.916], [-2.555, 3.613, 1.916], [-10.22, -3.613, 1.916], [-7.665, -3.613, 1.916], [-7.665, -0.903, 3.194], [-5.11, -0.903, 3.194], [-2.555, -0.903, 3.194], [-2.555, 2.71, 3.194], [-10.22, -4.517, 3.194], [-7.665, -4.517, 3.194], [-3.832, -1.807, 3.194], [-3.832, 1.807, 3.194], [-1.278, 1.807, 3.194], [-8.942, -5.42, 3.194], [-8.942, -1.807, 3.194], [-6.387, -1.807, 3.194], [-10.215, -3.618, 4.471], [-10.222, -7.224, 4.467], [-5.104, -3.611, 4.47], [-7.663, -3.609, 4.469], [-1.284, 0.898, 4.471], [-8.94, -2.705, 4.476], [-5.113, 0.0, 4.477], [-8.935, -6.326, 4.47], [-6.385, -2.709, 4.472], [-3.833, -2.707, 4.472], [-3.838, 0.906, 4.477], [-2.564, -0.002, 4.477], [-8.936, -1.787, 5.73], [-8.949, -5.416, 5.733], [-11.502, -5.409, 5.731], [-6.382, -1.792, 5.73], [-3.832, 1.816, 5.742], [-7.66, -0.894, 5.742], [-10.22, -4.51, 5.738], [-2.558, 2.722, 5.734], [-5.108, -0.901, 5.748], [-7.668, -4.512, 5.745], [-2.552, -0.899, 5.752], [-3.83, -1.806, 5.767], [-7.662, -3.6, 7.048], [-5.094, -3.585, 7.057], [-10.228, -7.215, 7.061], [-10.229, -3.607, 7.061], [-6.386, 0.909, 7.044], [-5.124, 0.002, 7.076], [-11.504, -2.721, 7.04], [-1.279, 0.901, 7.039], [-8.939, -2.728, 7.04], [-2.558, 0.015, 7.064], [-6.388, -2.726, 7.051], [-3.841, 0.89, 7.065], [-6.398, -1.626, 8.079], [-8.972, -5.281, 8.121], [-3.811, 1.993, 8.097], [-8.926, -1.65, 8.084], [-11.497, -5.243, 8.115], [-2.551, 2.674, 8.271], [-7.672, -0.959, 8.278], [-10.218, -4.554, 8.26], [-5.159, -0.929, 8.328], [-3.851, -1.763, 8.353], [-2.539, -0.907, 8.303], [-7.662, -4.58, 8.293], [-6.139, 0.502, 9.994], [-2.237, -0.336, 10.32], [-7.825, -4.32, 10.394], [-8.682, -2.295, 11.447], [-11.184, -5.464, 11.108], [-3.898, 1.227, 11.408], [-11.442, -3.013, 10.985], [-5.391, -0.951, 11.998], [-7.928, 0.118, 11.941], [-7.481, -2.91, 13.739], [-2.868, 4.449, 13.413], [-10.298, -3.003, 13.474], [-4.172, -1.433, 14.645], [-9.114, -4.839, 15.216], [-6.604, -0.358, 14.276], [-2.383, 0.237, 15.268], [-1.652, 2.756, 15.045], [-8.968, -1.245, 15.184], [-12.176, -2.933, 17.205], [-5.909, -0.12, 16.831]]}}], "notes_on_the_results": {"notes": ["in cell 4 the thin contact has sheared, changed its structure or lost its order, as most atoms in its middle have left its crystal's sites, and the interface energy includes what that gained"]}, "run_times": ["structure search with the learned potential PET-MAD, 7 runs (140 to 234 atoms): 678 to 1,424 s each on 16 vCPUs (AMD EPYC, Intel Xeon).", "r²SCAN relaxation in our DFT code, 4 runs (153 to 217 atoms): 244 to 702 s each on 16 vCPUs (AMD EPYC).", "r²SCAN single point in our DFT code (153 atoms): 276 s on 16 vCPUs (AMD EPYC).", "r²SCAN single point in our DFT code, 3 runs (196 to 217 atoms): 93 to 134 s each on 16 vCPUs (AMD EPYC)."]}